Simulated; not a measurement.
{"material": "R-3m B₁₃C₂(0001) on P2₁/c MoO₂(010)", "family": "joints between two conductors", "design": {"substrate": "MoO2", "film": "B13C2", "fit": 1}, "method": "One abrupt interface between two stoichiometric slabs in vacuum, at 0 K, with the film strained to the substrate. Indices are on the axes of each space group's standard setting. Each crystal was relaxed beforehand in r²SCAN+rVV10 in VASP. The learned potential PET-MAD ranked its faces and endings, and with D3 chose the arrangement, and but for magnetic metals and some other magnets set the film's thinning and inner displacements and each slab's far face, which DFT holds as they are. r²SCAN+rVV10 in our DFT code (PAW, 480 eV, dipole correction) relaxed up to 6 Å on each side of the interface, and the same atoms of each slab alone, for up to three pairs of endings. The values are those of the pair with the highest work of separation less the cost of its two cuts, which is the potential's less what the bare slabs gain in DFT.", "check_against_measurements": {"summary": "The works were compared with published values for 30 pairs. The 6 pairs of solid elements, whose values rest on estimated surface energies, were 0.27 J/m² off (root mean square), but the 24 of a metal on a carbide, nitride or boride, mostly measured as liquid drops and then raised by 28% (the median by which the solid metals' calculated surface energies exceed their liquids' measured surface tensions), were 1.3 J/m² too high on average, and their differences hardly beat predicting none (1.15 against 1.26 J/m²). The work functions of 41 faces, nearly all of elements, were 0.31 eV off, and 0.11 eV too low on average. Works between other compounds, and the distance, are unchecked. About a fifth of the library was added after this comparison: most of its magnets, ordered alloys and semimetals, every crystal of over 24 atoms, and those with Pr, Nd or a noble gas.", "properties": {"work of separation": {"bar": "missed, with an error in a change of 1.18 J/m², against a bar of 0.45 and 1.44 for predicting no change", "least_change_taken_as_resolved": "1.45 J/m²"}, "contact potential": {"bar": "missed, with an error in a change of 0.41 eV, against a bar of 0.30 and 0.82 for predicting no change", "least_change_taken_as_resolved": "0.45 eV"}}}, "warnings": ["MoO₂ is taken to have no magnetic order, and so has no spin here, whether or not r²SCAN would give it a moment.", "Nothing tests how far the two crystals would react in time, or whether this interface could be grown. Other faces, endings or oxygen contents can give very different values."], "caution": "Some of these results are doubtful; see the notes after them.", "substrate": {"formula": "MoO2", "space_group": "P2_1/c", "lattice_lengths_A": [5.534, 4.865, 5.636], "face": "(010)", "cells_in_the_ending": 1, "outer_planes_before_relaxing": "O₂, Mo₂ at 1.1 Å, O₂ at 2.1 Å, O₂ at 2.5 Å", "on_the_relaxed_bare_face": "each element's outermost atom lies at a depth of 0.0 Å for O and 1.3 Å for Mo", "bare_work_function_eV": 6.12}, "film": {"formula": "B13C2", "space_group": "R-3m", "lattice_lengths_A": [5.644, 5.644, 12.078], "face": "(0001)", "cells_in_the_ending": 1, "outer_planes_before_relaxing": "B, B₃ at 0.6 Å, B₃C at 1.6 Å, B₃C at 2.4 Å", "on_the_relaxed_bare_face": "each element's outermost atom lies at a depth of 0.0 Å for B and 1.0 Å for C", "note": "The lattice lengths are the unstrained crystal's, and the bare levels the strained film's.", "bare_work_function_eV": 5.32}, "fit": "1 cell of B₁₃C₂(0001) on 1 of MoO₂(010), with [2-1-10] along [100], in 27.0 Å² and 75 atoms; the film is strained by −0.1% and −2.2% in the plane and +0.7% along its normal", "values": {"work_of_separation_J_per_m2": 4.12, "shortest_distance_across_A": 1.41, "contact_potential_eV": -0.8}, "standard_errors": {"work_of_separation_J_per_m2": 0.3, "contact_potential_eV": 0.18, "shortest_distance_across_A": 0.01}, "definitions": {"work_of_separation_J_per_m2": "The energy to part the interface into two relaxed slabs, with the film still strained.", "shortest_distance_across_A": "The shortest distance between an atom of the substrate and one of the film.", "contact_potential_eV": "The film's work function less the substrate's, on the bare faces that join.", "standard_errors": "Rough allowances for tied endings, a field in a slab, charge in r²SCAN's bands or a semimetal's gap on the k-mesh. They aren't statistical, and leave out the method's own error."}, "search": ["the learned potential PET-MAD, with D3's dispersion, relaxed 48 placings of 3 pairs of endings, and has a work of separation of 3.90 J/m² for this one", "MoO₂ ends, before relaxing and in one cell of its face, in O₂, Mo₂ at 1.1 Å, O₂ at 2.1 Å, O₂ at 2.5 Å", "B₁₃C₂ ends, before relaxing and in one cell of its face, in B, B₃ at 0.6 Å, B₃C at 1.6 Å, B₃C at 2.4 Å"], "other_endings": ["in the same DFT with B₁₃C₂ ending in B₃, B₃C at 1.0 Å, B₃C at 1.7 Å, B₃ at 2.7 Å, which ranks 0.61 J/m² behind: contact potential −1.16 eV and work of separation 3.52 J/m², with a bare work function of 4.97 eV for B₁₃C₂ and B–O nearest across (its joined cell's furthest atom, of O, moved 0.24 Å)", "in the same DFT with B₁₃C₂ ending in B₃, B at 0.6 Å, B₃ at 1.3 Å, B₃C at 2.3 Å, which ranks 1.30 J/m² behind: contact potential −0.84 eV and work of separation 2.80 J/m², with a bare work function of 5.29 eV for B₁₃C₂ and B–O nearest across (its joined cell's furthest atom, of B, moved 0.72 Å)", "another pair of endings ties with the first, in this ranking or in the potential's alone, so its values could have come first"], "bonding": "shortest distance across 1.41 Å (B–O, the film's atom first); contacts within 1.17 times their covalent radii and 0.7 Å of both atoms' shortest: B–O 7.4 per nm² at 1.41–1.43 Å, B–Mo 11.1 per nm² at 2.27–2.48 Å", "structure": {"cell_A": [[5.534, 0.0, 0.0], [-2.699, 4.871, 0.0], [0.0, 0.0, 38.4]], "symbols": "O O Mo Mo O O O O Mo Mo O O O O Mo Mo O O O O Mo Mo O O O O Mo Mo O O B B B C B B B B B B C B B B B B B B C B B B B B B C B B B B B B B C B B B B B B C B B B B", "substrate_atoms": 30, "positions_from_the_learned_potential_A": [[0.16, 0.01, 7.31], [-0.85, 2.7, 7.61], [4.91, 1.09, 8.66], [-1.97, 3.77, 8.76], [3.24, 1.94, 9.52], [1.83, 4.24, 9.59], [0.45, 1.83, 9.98], [-0.8, 4.43, 10.05], [2.06, 1.38, 11.08], [0.75, 3.48, 11.14], [3.64, 0.44, 12.02], [2.39, 3.04, 12.13], [0.96, 0.59, 12.44], [-0.49, 2.87, 12.52], [4.86, 1.04, 13.48], [-2.03, 3.83, 13.55], [3.31, 1.98, 14.43], [1.85, 4.26, 14.54], [0.43, 1.85, 14.88], [-0.8, 4.4, 14.98], [2.09, 1.38, 15.89], [0.77, 3.48, 15.98], [3.65, 0.48, 16.86], [2.46, 3.07, 16.89], [0.97, 0.59, 17.26], [-0.4, 2.89, 17.54], [4.92, 0.99, 18.38], [-2.04, 3.76, 18.41], [3.24, 1.87, 19.27], [1.62, 4.12, 19.16], [3.21, 1.36, 31.08], [1.32, 4.81, 31.08], [-0.69, 1.35, 31.09], [-1.45, 4.12, 30.28], [5.48, 0.02, 30.16], [4.05, 2.59, 30.17], [2.55, 0.03, 30.17], [2.58, 1.74, 29.54], [1.31, 4.06, 29.53], [-0.04, 1.73, 29.54], [1.27, 2.52, 29.2], [4.93, 0.35, 28.48], [4.04, 1.94, 28.48], [3.12, 0.36, 28.48], [1.27, 2.5, 27.76], [-2.35, 4.65, 27.14], [-1.46, 3.07, 27.15], [-0.55, 4.65, 27.14], [1.3, 2.49, 26.34], [-0.03, 3.3, 26.06], [1.26, 0.92, 26.06], [2.65, 3.29, 26.06], [5.36, 0.09, 25.45], [4.07, 2.46, 25.45], [2.68, 0.09, 25.45], [4.02, 0.89, 25.17], [-0.56, 3.61, 24.36], [1.25, 0.3, 24.39], [3.18, 3.61, 24.39], [4.14, 0.8, 23.75], [0.39, 3.02, 23.03], [1.31, 1.45, 23.11], [2.22, 3.01, 23.07], [4.12, 0.81, 22.3], [2.8, 1.65, 22.08], [1.33, 4.12, 21.97], [-0.11, 1.67, 22.02], [-0.13, 3.3, 21.27], [1.38, 0.78, 21.49], [2.77, 3.31, 21.44], [-1.47, 4.1, 20.89], [2.33, 1.92, 20.39], [1.36, 3.43, 20.36], [0.46, 1.92, 20.31], [0.99, 0.41, 19.88]], "relaxed_positions_A": [[0.16, 0.01, 7.31], [-0.85, 2.7, 7.61], [4.91, 1.09, 8.66], [-1.97, 3.77, 8.76], [3.24, 1.94, 9.52], [1.83, 4.24, 9.59], [0.45, 1.83, 9.98], [-0.8, 4.43, 10.05], [2.06, 1.38, 11.08], [0.75, 3.48, 11.14], [3.64, 0.44, 12.02], [2.39, 3.04, 12.13], [0.96, 0.59, 12.44], [-0.49, 2.87, 12.52], [4.86, 1.04, 13.48], [-2.03, 3.83, 13.55], [3.31, 1.98, 14.45], [1.84, 4.26, 14.54], [0.44, 1.83, 14.9], [-0.81, 4.41, 15.0], [2.1, 1.38, 15.9], [0.76, 3.49, 15.98], [3.66, 0.49, 16.86], [2.46, 3.07, 16.9], [1.01, 0.62, 17.34], [-0.41, 2.89, 17.53], [4.92, 1.0, 18.38], [-2.07, 3.75, 18.34], [3.24, 1.88, 19.27], [1.6, 4.14, 19.18], [3.27, 1.36, 31.15], [1.38, 4.81, 31.14], [-0.63, 1.35, 31.15], [-1.39, 4.12, 30.34], [5.54, 0.02, 30.23], [4.11, 2.59, 30.23], [2.61, 0.03, 30.23], [2.64, 1.74, 29.6], [1.37, 4.06, 29.59], [0.02, 1.73, 29.6], [1.33, 2.52, 29.26], [4.99, 0.35, 28.54], [4.1, 1.94, 28.54], [3.17, 0.36, 28.54], [1.33, 2.5, 27.82], [-2.29, 4.65, 27.21], [-1.4, 3.07, 27.21], [-0.49, 4.65, 27.21], [1.36, 2.49, 26.41], [0.03, 3.3, 26.12], [1.32, 0.92, 26.12], [2.71, 3.29, 26.12], [5.42, 0.08, 25.52], [4.13, 2.46, 25.51], [2.74, 0.09, 25.51], [4.08, 0.89, 25.23], [-0.51, 3.6, 24.43], [1.31, 0.3, 24.45], [3.24, 3.61, 24.45], [4.15, 0.84, 23.81], [0.45, 3.05, 23.11], [1.36, 1.46, 23.17], [2.28, 3.02, 23.14], [4.17, 0.84, 22.36], [2.85, 1.66, 22.11], [1.38, 4.14, 22.04], [-0.05, 1.68, 22.08], [-0.06, 3.33, 21.35], [1.43, 0.82, 21.54], [2.82, 3.32, 21.48], [-1.4, 4.11, 20.95], [2.39, 1.97, 20.43], [1.41, 3.46, 20.4], [0.52, 1.94, 20.37], [0.85, 0.38, 20.03]], "largest_force_eV_per_A": 0.05}, "notes_on_the_results": {"warnings": ["The joined cell has rearranged, moving an atom of B in B₁₃C₂ by 1.2 Å, and another search could end elsewhere."]}, "run_times": ["structure search with the learned potential PET-MAD and D3 (75 atoms): 349 s on 16 vCPUs (AMD EPYC).", "r²SCAN+rVV10 relaxation of a slab in our DFT code, 8 runs (30 to 75 atoms): 45 to 342 s each on 16 vCPUs (AMD EPYC).", "r²SCAN+rVV10 single point of a slab in our DFT code, 7 runs (30 to 75 atoms): 31 to 163 s each on 16 vCPUs (AMD EPYC, Intel Xeon)."]}